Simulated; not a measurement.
{"formula": "Mn5Se8", "space_group": "F-43m", "property": "relaxed structure and formation energy", "method": {"name": "r²SCAN", "program": "dft", "known_error": "On magnetic metals in our tests, it missed measured formation enthalpies by 0.08 eV per atom and volumes by 2% on average. Its competing phases and elements may have used any of our builds. Put on one zero, their energies agreed within 0.13 meV per atom in nine of ten, but about one magnetic run in fifty ended in another state."}, "notes": ["A learned potential took the relaxation's first steps, and DFT finished it. No distortion of lower symmetry was looked for, except any that an order of spins or orbitals brings, so the crystal may be unstable against one.", "The hull is built from a list of measured and predicted phases of these elements, in the same method. Most of those were relaxed by a learned potential and then loosely by DFT, which in a few left the potential's cell as it was.", "In our tests the cohesive energies of 22 transition metals missed by 0.4 eV per atom on average, and a compound carries its elements' errors in proportion.", "The states at the Fermi level are averaged over about 0.1 eV.", "A label such as Mn1 counts that element's sites, in the structure's order.", "Without a U, r²SCAN can turn an insulating sulfide or selenide with moments into a metal, as r²SCAN did GaV₄S₈ in our tests, though most such metals had no gap in HSE06 either.", "r²SCAN can give a metal moments that are too large, or that the real one lacks, and can choose the wrong order.", "r²SCAN's large moments on Mn made several metals' volumes over 5% too large in our tests."], "caution": "Some of these results are doubtful; see the notes after them.", "structure": {"cell": {"a": 10.512}, "sites": [["Mn", "4a", 0, 0, 0], ["Mn", "16e", 0.3816, 0.3816, 0.3816], ["Se", "16e", 0.1355, 0.1355, 0.1355], ["Se", "16e", 0.6199, 0.6199, 0.6199]], "relaxed_in": "r²SCAN", "before_relaxation": {"source": "a calculated one from the Alexandria database", "space_group": "F-43m", "cell": {"a": 10.498}, "sites": [["Mn", "4a", 0, 0, 0], ["Mn", "16e", 0.3821, 0.3821, 0.3821], ["Se", "16e", 0.1356, 0.1356, 0.1356], ["Se", "16e", 0.6201, 0.6201, 0.6201]]}}, "values": {"formation_energy_eV_per_atom": -0.733, "energy_above_hull_meV_per_atom": 23, "cohesive_energy_eV_per_atom": 3.53, "band_gap_eV": 0.0, "states_at_fermi_level_per_eV_per_atom": 0.39, "unenhanced_sommerfeld_coefficient_mJ_per_K2_per_mol_of_atoms": 0.92, "density_g_per_cm3": 5.18, "volume_Å3_per_atom": 22.34, "magnetic_order": "ferromagnetic", "kind_of_order_is_decided_in_this_method": true, "net_moment_μB_per_formula_unit": 19.0, "dimensions_of_bonding": 3, "is_polar": false, "nearest_neighbours_Å": {"Mn–Se": 2.47}, "neighbours": {"Mn1": "4 Se at 2.47 Å [MnSe₄ tetrahedron]", "Mn2": "6 Se (3 at 2.50 and 3 at 2.60 Å) [MnSe₆ octahedron, angles 82 to 94°]", "Se1": "4 Mn (1 at 2.47 and 3 at 2.60 Å)", "Se2": "3 Mn at 2.50 Å"}, "shortest_distances_of_other_pairs_Å": {"Mn–Mn": 3.52}, "lowest_mixture_of_other_formulas": [{"formula": "MnSe2", "space_group": "P-3m1", "share_of_atoms": 0.692, "formation_energy_eV_per_atom": -0.675, "structure_is_by_analogy": true}, {"formula": "MnSe", "space_group": "F-43m", "share_of_atoms": 0.308, "formation_energy_eV_per_atom": -0.94, "structure_is_from": "the Materials Project"}], "energy_above_that_mixture_meV_per_atom": 23}, "notes_on_the_results": {"notes": ["Through its 4 Se, Mn1 shares corners with 12 Mn (Mn–Se–Mn 120°). Through its 6 Se, Mn2 shares edges with 6 Mn, and corners with 3 Mn (Mn–Se–Mn 120°).", "The formation energy is relative to antiferromagnetic δ-Mn (lower in r²SCAN than its usual form) and trigonal Se.", "The MnSe₂ in the mixture lies 46 meV per atom below a measured form, which is in space group Pa-3 (COD 1010097).", "The MnSe in the mixture lies 40 meV per atom below its usual form, which is in space group Fm-3m (COD 1541251).", "Another structure of this formula, one built by analogy with a form of V₅Se₈, in space group C2/m, lies 5 meV per atom below the crystal, which counts as a tie, and its volume is about 4% smaller.", "The Mn ions lie on a symmetry axis and, by a rough count from the net moment, may have their d level partly filled, and no run started from a Jahn–Teller distortion that alternates from ion to ion. So r²SCAN could have missed a gap that needs such a distortion, or an order of the orbitals or charges."]}, "run_times": {"relaxation_and_ground_state": ["The learned potential PET-OMat, first guess at the structure, which DFT may not use (13 atoms): 10 s on 4 vCPUs (AMD EPYC).", "r²SCAN single point, 5 runs (13 atoms, spin-polarised): from 27 s (3×3×3 k-mesh) to 74 s (7×7×7 k-mesh) on 4 vCPUs (Intel Xeon), summing to 4.5 min.", "r²SCAN single point, 8 runs (spin-polarised, light settings): from 20 s to 75 s (both of those: 26 atoms, 108 k-points) on 16 vCPUs (Intel Xeon), summing to 5.4 min.", "r²SCAN relaxation, 3 runs (spin-polarised): from 19 s (13 atoms, 5×5×5 k-mesh, 5 steps) to 31 s (26 atoms, 64 k-points, 6 steps) on 16 vCPUs, summing to 69 s.", "r²SCAN single point with band energies (13 atoms, 7×7×7 k-mesh, bands at 47 k-points, spin-polarised): 43 s on 16 vCPUs (Intel Xeon).", "r²SCAN single point with band energies (13 atoms, 7×7×7 k-mesh, bands at 2 k-points, spin-polarised): 63 s on 4 vCPUs (Intel Xeon).", "Together these used 2.3 vCPU-hours."]}}